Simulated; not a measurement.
{"formula": "BaLa2Ni", "space_group": "R3m", "property": "plasma frequency and Fermi velocity", "method": {"name": "r²SCAN", "program": "The DFT code and BoltzTraP2 26.3.1", "known_error": "In our tests on 28 metals, its plasma frequencies missed the measured ones by 13% in the median and were mostly too high, most of all in the magnets Fe and FeSn, at 1.7 and 2.6 times the measured."}, "notes": ["BoltzTraP2 interpolated the bands from 438 irreducible k-points. The sums over the Fermi surface are at 300 K, without spin–orbit coupling. The plasma frequency is Drude's, unscreened. All electrons are taken to have one mean free path λ, which isn't calculated. Correlations that make electrons heavier are left out.", "These are the figures of the magnetic order that is given, and can change much with that order."], "caution": "The crystal's structure or ground state is in some doubt; see the notes after the results.", "structure": {"cell": {"a": 4.237, "c": 29.921}, "sites": [["Ba", "3a", 0, 0, 0], ["La", "3a", 0, 0, 0.2177], ["La", "3a", 0, 0, 0.4532], ["Ni", "3a", 0, 0, 0.8364]], "relaxed_in": "r²SCAN", "starting_structure": "a calculated one from the Alexandria database"}, "values": {"plasma_frequency_eV": 1.69, "rms_fermi_velocity_1e5_m_per_s": 2.2, "resistivity_times_mean_free_path_1e-16_ohm_m2": 41.3, "lowest_plasma_frequency_eV": 1.51, "highest_plasma_frequency_eV": 1.78, "resistivity_times_mean_free_path_along_best_axis_1e-16_ohm_m2": 38.8, "resistivity_times_mean_free_path_along_worst_axis_1e-16_ohm_m2": 47.4, "spin_polarisation_of_current_percent": -8}, "ground_state": {"method": "r²SCAN", "program": "dft", "energy_above_hull_meV_per_atom": 79, "magnetic_order": "ferromagnetic", "kind_of_order_is_decided_in_this_method": false}, "notes_on_the_results": {"notes": ["The plasma frequency is 1.78 eV in the ab plane and 1.51 along c, with a root mean square of 1.69.", "The resistivity times λ is 38.8 × 10⁻¹⁶ Ω m² in the ab plane and 47.4 along c, with a harmonic mean of 41.3.", "The mean plasma frequency is 1.15 eV for the majority spin and 1.24 eV for the minority spin, which add in squares. In these sums the two spins have 0.33 and 0.55 states per eV and atom, with root-mean-square velocities of 2.45 and 2.04 × 10⁵ m/s. With one relaxation time, the current's spin polarisation is 8%, in favour of the minority spin.", "The remaining notes are on the crystal's structure and ground state.", "The magnetic order is undecided, since a rougher run with opposed spins, which are slight within the atomic spheres, ended near or below parallel spins and wasn't followed up. DFT often gives a metal weak moments that the real one lacks, so this one's may not be real."]}, "run_times": {"this_property": ["r²SCAN single point with band energies, 8 runs (4 atoms, 1,728 k-points, spin-polarised): from 52 s (bands at 320 k-points) to 1.7 min (bands at 438 k-points) on 16 vCPUs, summing to 9.4 min.", "BoltzTraP2, band interpolation and Boltzmann transport, 3 runs (4 atoms): from 5 s (8 bands, 66 irreducible k-points) to 9 s (8 bands, 438 irreducible k-points) on 4 vCPUs (AMD EPYC), summing to 20 s.", "Together these used 2.5 vCPU-hours."]}}